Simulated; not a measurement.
{"formula": "MgFe2(PO4)2", "space_group": "C2/c", "property": "Bader charges", "method": {"name": "r²SCAN+U (U = 2.5 eV on Fe), with Bader's analysis of the density", "program": "our DFT code", "known_error": "In our tests on over 100 crystals, our DFT code's and VASP's mean charges of an element differed by 0.01 e in the median, and by about 0.3 e at most, in perchlorates, where our DFT code's match a calculation with all the electrons."}, "notes": ["Sites are numbered by element in the order of the structure's list, and are given only where an element's atoms differ by 0.05 e or more.", "A Bader charge is not an oxidation state: in a salt it's usually smaller, and in an alloy it also counts how the atoms share the space.", "Our own script averages the atoms' charges, and gives any maximum of the density on a bond between two like atoms of a non-metal or metalloid to those atoms.", "The remaining notes are on the crystal's structure and ground state.", "In our tests on oxides, the gap in r²SCAN with a U missed measured ones by 0.5 eV on average, and was about as often too wide as too narrow.", "r²SCAN+U can choose the wrong magnetic order, or give one to a crystal that really has none."], "caution": "The crystal's structure or ground state is in some doubt; see the notes after the results.", "structure": {"cell": {"a": 16.439, "b": 5.144, "c": 16.382, "beta": 120.41}, "sites": [["Mg", "8f", 0.1527, 0.2084, 0.1234], ["Fe", "4c", 0.25, 0.25, 0], ["Fe", "4e", 0, 0.0288, 0.25], ["Fe", "8f", 0.0941, 0.1949, 0.4652], ["P", "8f", 0.0236, 0.302, 0.6136], ["P", "8f", 0.2107, 0.2251, 0.3544], ["O", "8f", 0.032, 0.405, 0.0973], ["O", "8f", 0.0625, 0.242, 0.7172], ["O", "8f", 0.0821, 0.2218, 0.9495], ["O", "8f", 0.0816, 0.1427, 0.5805], ["O", "8f", 0.1149, 0.2171, 0.3527], ["O", "8f", 0.2006, 0.2532, 0.2592], ["O", "8f", 0.2336, 0.0436, 0.5787], ["O", "8f", 0.2328, 0.4752, 0.0946]], "relaxed_in": "r²SCAN+U (U = 2.5 eV on Fe)", "starting_structure": "a calculated one from the Materials Project"}, "values": {"mean_charges_e": {"Mg": 1.79, "Fe": 1.51, "P": 3.88, "O": -1.57}, "charges_of_unlike_sites_e": {"Fe1": 1.54, "Fe2": 1.48, "Fe3": 1.5, "O1": -1.58, "O2": -1.52, "O3": -1.58, "O4": -1.58, "O5": -1.53, "O6": -1.6, "O7": -1.58, "O8": -1.59}, "mean_basin_volumes_Å3": {"Mg": 5.1, "Fe": 10.7, "P": 2.7, "O": 14.7}}, "ground_state": {"method": "r²SCAN+U", "program": "our DFT code", "energy_above_hull_meV_per_atom": 42, "magnetic_order": "ferrimagnetic", "kind_of_order_is_decided_in_this_method": false}, "notes_on_the_results": {"notes": ["The remaining notes are on the crystal's structure and ground state.", "The magnetic order is undecided, since the lowest states are too close to rank with confidence."]}, "run_times": {"this_property": ["Our DFT code, r²SCAN+U single point with Bader charges (52 atoms, 80 k-points, spin-polarised): 2.5 min on 16 vCPUs (AMD EPYC)."]}}